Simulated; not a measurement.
{"formula": "Ti8MnSi2", "space_group": "Immm", "property": "orbital make-up of the electronic states", "method": {"name": "r²SCAN, with Löwdin's projections of the states", "program": "our DFT code", "known_error": "In our tests on 61 crystals, our DFT code and VASP agreed within 0.05 eV on a centre and 1 point on a share nine times in ten, but another choice of orbitals often changes a share by 10 to 60% of itself, and typically moves a centre by 0.1 eV, or by 0.3 for an early metal's d and 0.7 for a metal's p."}, "notes": ["Our DFT code projects the states on free atoms' orbitals, made orthogonal by Löwdin's method, and our own script averages over energy, so counts and shares are approximate.", "A shell's centre is the mean energy of the middle 80% of its filled states, over all its element's atoms, and its marks are the means around their 10% and 90% points. Its count includes its share of the bonds, so a formally empty shell has one too.", "Energies are from the Fermi level, and states are counted down to −12 eV, or −17 for Ti 3d and Si 3p. A shell may have gaps between its marks, so its centre is a mean and needn't be a level. Weight in a distant band can pull a mark far out, and the centre too.", "Densities of states are of both spins, and are converged to about 5%, except beside narrow peaks and in dips. Those at the Fermi level are averaged over about 0.1 eV, so beside a steep edge they take in its tail.", "The rest of the states lies in shells that aren't named, such as most elements' outer s, or in no orbital, as between the atoms. Most metals' empty p shells aren't projected on, so their neighbours' counts and shares take in part of that weight.", "The remaining notes are on the crystal's structure and ground state.", "r²SCAN can give a metal moments that are too large, or that the real one lacks, and can choose the wrong order."], "values": {"filled_shells": {"Ti 3d": {"electrons_per_atom": 3.0, "centre_eV": -1.6, "lower_mark_eV": -3.6, "upper_mark_eV": -0.4}, "Mn 3d": {"electrons_per_atom": 6.0, "centre_eV": -1.92, "lower_mark_eV": -2.7, "upper_mark_eV": -0.9}, "Si 3p": {"electrons_per_atom": 3.3, "centre_eV": -3.38, "lower_mark_eV": -4.8, "upper_mark_eV": -1.6}}, "states_at_the_fermi_level_per_eV_per_atom": 0.67, "mean_states_per_eV_per_atom_in_ranges_from_the_fermi_level": {"−1.5 to 0 eV": 0.97, "−0.3 to 0 eV": 0.59, "0 to 0.3 eV": 0.91, "0 to 1.5 eV": 0.98}, "shares_at_the_fermi_level_percent": {"Ti 3d": 83, "Mn 3d": 6, "Si 3p": 3, "the rest": 8}, "states_at_the_fermi_level_per_eV_per_atom_of_its_element": {"Ti 3d": 0.77, "Mn 3d": 0.43, "Si 3p": 0.11}}, "structure": {"cell": {"a": 4.47, "b": 5.93, "c": 12.89}, "sites": [["Ti", "4g", 0, 0.2609, 0], ["Ti", "4i", 0, 0, 0.1789], ["Ti", "8l", 0, 0.2355, 0.364], ["Mn", "2b", 0, 0.5, 0.5], ["Si", "4j", 0.5, 0, 0.3143]], "relaxed_in": "r²SCAN", "starting_structure": "a calculated one from the Alexandria database"}, "ground_state": {"method": "r²SCAN", "program": "our DFT code", "energy_above_hull_meV_per_atom": 79, "magnetic_order": "antiferromagnetic"}, "notes_on_the_results": {"notes": ["Within 1.5 eV of the Fermi level the density of states, per eV and atom and averaged over about 0.1 eV, is highest (1.34) at the upper end of that range. Within 1.5 eV of the Fermi level it is lowest (0.54) at −0.15 eV."]}, "run_times": {"this_property": ["Our DFT code, r²SCAN single point with density of states (22 atoms, 144 k-points, 825-point k-mesh for the density of states, spin-polarised): 3.2 min on 16 vCPUs (AMD EPYC)."]}}